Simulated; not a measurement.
{"formula": "Bi2NiTcO6", "space_group": "P2_1/c", "property": "magnetic ground state among collinear orders", "method": {"name": "r²SCAN+U (U = 2.4 eV on Ni)", "program": "dft", "known_error": "On oxides and halides with a U in our tests, it told rightly whether a magnet has a net moment or is an antiferromagnet in 158 of 184, missed measured ordered moments by 0.3 μB on average, and gave an order to 10 of 11 that really have none. Its competing phases and elements may have used any of our builds. Put on one zero, their energies agreed within 0.13 meV per atom in nine of ten, but about one magnetic run in fifty ended in another state."}, "notes": ["The moments are spins alone, and a site's is that within a sphere whose radius is about 0.4 of its atom's shortest bond. That holds only a third to three quarters of a 4d or 5d ion's spin.", "A label such as O2 counts that element's sites, in the structure's order.", "The values with spin–orbit coupling rest on a further run, with no atom moved and the spins started along c. All the others leave it out.", "With spin–orbit coupling a gap in r²SCAN+U is usually too narrow, so it needn't be nearer the real one than the gap without."], "caution": "Some of these results are doubtful; see the notes after them.", "values": {"magnetic_order": "ferrimagnetic", "kind_of_order_is_decided_in_this_method": false, "net_moment_μB_per_formula_unit": 1.0, "magnetisation_T": 0.095, "site_moments_μB": {"Ni": -1.68, "Tc": 1.66, "O2": 0.04, "O3": 0.05}, "with_spin_orbit": {"sizes_of_spin_moments_μB": {"Ni": 1.68, "Tc": 1.65}, "net_spin_moment_μB_per_formula_unit": 0.98}, "without_it_on_the_same_k_points": {"sizes_of_spin_moments_μB": {"Ni": 1.68, "Tc": 1.66}, "net_spin_moment_μB_per_formula_unit": 1.0}, "list_of_orders": [{"order": "the ground state's order (spins opposed in all of the Ni–Tc pairs at 3.92 Å, all at 3.96 Å and none of the Ni–Ni pairs at 5.45 Å)", "energy_meV_per_magnetic_atom": -25}, {"order": "spins opposed in half of the Ni–Tc pairs at 3.92 Å, all at 3.96 Å and none of the Ni–Ni pairs at 5.45 Å", "energy_meV_per_magnetic_atom": -24}, {"order": "spins opposed in none of the Ni–Tc pairs at 3.92 Å, all at 3.96 Å and none of the Ni–Ni pairs at 5.45 Å", "energy_meV_per_magnetic_atom": -22}, {"order": "parallel spins", "energy_meV_per_magnetic_atom": 0}]}, "structure": {"cell": {"a": 5.445, "b": 5.76, "c": 9.547, "beta": 124.96}, "sites": [["Bi", "4e", 0.2579, 0.0528, 0.7481], ["Ni", "2a", 0, 0, 0], ["Tc", "2d", 0.5, 0, 0.5], ["O", "4e", 0.1464, 0.0331, 0.2532], ["O", "4e", 0.2337, 0.6857, 0.0444], ["O", "4e", 0.3693, 0.201, 0.0508]], "relaxed_in": "r²SCAN+U (U = 2.4 eV on Ni)", "starting_structure": "a calculated one from the Alexandria database"}, "ground_state": {"method": "r²SCAN+U", "program": "dft", "energy_above_hull_meV_per_atom": 32}, "notes_on_the_results": {"notes": ["By their coarse meshes of k-points, the list's energies can be several meV off.", "The magnetic order is undecided, since the lowest states are too close to rank with confidence. One of them has opposed spins and no net moment, and the values are for another. Spins are opposed in all of the Ni–Tc pairs at 3.91 Å and in all at 3.96 Å. The pairs that O bridges at over 140° are Ni–O–Tc at 3.91 Å (145°) and 3.96 Å (146°), all opposed.", "This is the lowest state found from 22 collinear starts. The list's distances and energies, per Ni or Tc atom, are from rougher runs with fewer k-points, on the structure relaxed from parallel spins. With the two compared states relaxed and with the full k-points, this state lies 26 meV per Ni or Tc atom below parallel spins. The gap depends on the order: in r²SCAN+U and on the same k-points, another state, with opposed spins and no net moment, has a gap that is 0.39 eV wider. The list leaves out further states, from −22 up.", "The crystal has moments on Tc, which has no U, and in our tests on such compounds the gap in r²SCAN+U was typically a third of HSE06's."]}}